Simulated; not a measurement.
{"formula": "Cu2BeSiTe4", "space_group": "I-42m", "property": "surface energy and band edges", "of": {"face": "(1 0 2)", "termination": "Cu2BeSiTe4, with Cu2BeSiTe4 at 2.07 Å beneath it as cut"}, "method": {"name": "r²SCAN+rVV10 on a slab, with HSE06 for the band edges that are marked so", "program": "dft", "known_error": "In our tests on ten faces, ionisation energies were on average 0.4 eV off in HSE06 and 0.8 in r²SCAN, and up to 1.1 and 1.7 too low (MgO), and seven faces' affinities 0.3 and 0.4 eV off on average, and up to 0.9 and 1.2; the surface energy is untested."}, "notes": ["The band edges given are the crystal's own.", "The surface stress is rough: in our test on one face of a metal, it went from 0.8 to 1.9 N/m with the mesh and the thickness.", "The cut breaks 4.2 Cu–Te (2.53 Å), 2.1 Be–Te (2.48 Å) and 2.1 Si–Te (2.56 Å) bonds per nm², for the two new faces together.", "The slab is bare and stoichiometric. A learned potential (PET-OMat) chose its cut and starting positions, from which r²SCAN+rVV10 relaxed it, with its middle held. A reconstruction may have been missed.", "The remaining notes are on the crystal's structure and ground state.", "The ground state's two gaps alone don't show whether spin–orbit coupling has inverted the bands.", "r²SCAN+rVV10 puts Cu's and Ag's filled d levels too high, so such a compound's gap is typically 0.6 to 1.1 eV too narrow, and can close.", "With spin–orbit coupling a gap in r²SCAN+rVV10 is usually too narrow, unless the bands are inverted, so it needn't be nearer the real one than the gap without."], "caution": "Some of these results are doubtful; see the notes after them.", "structure": {"cell": {"a": 5.786, "c": 11.838}, "sites": [["Cu", "4d", 0, 0.5, 0.25], ["Be", "2a", 0, 0, 0], ["Si", "2b", 0, 0, 0.5], ["Te", "8i", 0.244, 0.244, 0.1245]], "relaxed_in": "r²SCAN+rVV10", "starting_structure": "a calculated one, made by putting other elements into a structure from the Materials Project or the Crystallography Open Database and relaxing it with the learned potential PET-OMat", "slab": {"atoms": 64, "thickness_A": 16.5, "surface_cell": {"a": 5.79, "b": 16.55, "gamma": 90.0}}}, "values": {"surface_energy_J_per_m2": 0.55, "ionisation_energy_eV": 4.76, "electron_affinity_eV": 4.45, "ionisation_energy_hse06_eV": 5.11, "electron_affinity_hse06_eV": 4.29, "work_function_eV": 4.95, "gap_at_face_eV": 0.0, "tensile_surface_stress_averaged_over_directions_N_per_m": 0.9, "outer_atoms_move_out_from_slab_middle_A": {"Te": {"least": 0.02, "greatest": 0.51}, "Cu": -0.54, "Si": -0.9, "Be": -0.59}}, "ground_state": {"method": "r²SCAN+rVV10", "program": "dft", "energy_above_hull_meV_per_atom": 33, "magnetic_order": "none"}, "notes_on_the_results": {"notes": ["Relaxing forms new Cu–Si bonds of 2.52 Å.", "It moves Si atoms by up to 1.3 Å, so the values are of a face that has rearranged, and may no longer end as it was cut.", "The face has states of its own at the Fermi level. Moments or a larger reconstruction could open a gap and lower the energy.", "In the slab's middle the Fermi level lies 0.2 eV under the crystal's gap. In a thick crystal, charge would pass between the face and the inside and bend the bands, so the ionisation energy and the affinity may be too low by about as much.", "HSE06 was run on a mesh that is coarse for a slab with no gap, so its band edges are less sure.", "The values leave out spin–orbit coupling, which takes the crystal's gap from 0.31 to 0.15 eV, and can move both band edges. If it inverts the bands, the real face may have states that cross the gap."]}, "run_times": {"this_property": ["The learned potential PET-OMat, first guess at the structure, which DFT may not use (8 atoms): 9 s on 4 vCPUs (Intel Xeon).", "The learned potential PET-OMat, screening and relaxations of candidate slabs, 3 runs (at most 128 atoms): from 46 s (1 face) to 4.1 min (13 faces) on 16 vCPUs, summing to 5.7 min.", "r²SCAN+rVV10 relaxation in a fixed cell, 2 runs (cell with vacuum): 4 s (24 atoms, 16 k-points, 4 steps) and 6 s (40 atoms, 8 k-points, 6 steps) on one H100 GPU.", "r²SCAN+rVV10 relaxation in a fixed cell, 5 runs (cell with vacuum): from 32 s (32 atoms, 16 k-points, 2 steps) to 3.7 min (64 atoms, 21 k-points, 5 steps) on 16 vCPUs (AMD EPYC), summing to 11 min.", "r²SCAN+rVV10 single point, 6 runs: from 16 s (8 atoms, 170 k-points) to 1.9 min (40 atoms, 10 k-points, cell with vacuum) on 4 vCPUs, summing to 4.5 min.", "r²SCAN+rVV10 single point, 7 runs: from 31 s (32 atoms, 25 k-points, cell with vacuum) to 4.8 min (64 atoms, 40 k-points, cell with vacuum) on 16 vCPUs (AMD EPYC), summing to 11 min.", "r²SCAN+rVV10 single point with band energies, 3 runs (cell with vacuum): from 50 s (32 atoms, 25 k-points, bands at 28 k-points) to 6.1 min (64 atoms, 40 k-points, bands at 18 k-points) on 16 vCPUs (AMD EPYC), summing to 9.9 min.", "r²SCAN+rVV10 single point with band energies, 2 runs (8 atoms, bands at 1 k-point): 10 s (75 k-points) and 12 s (5×5×5 k-mesh) on 4 vCPUs (AMD EPYC).", "HSE06 single point with band energies (8 atoms, 75 k-points, bands at 3 k-points): 35 s on 16 vCPUs (AMD EPYC).", "HSE06 single point, 2 runs: 21 s (8 atoms, 75 k-points) and 5.2 min (24 atoms, 9 k-points, cell with vacuum) on 16 vCPUs (AMD EPYC).", "HSE06 single point, 2 runs (cell with vacuum): 53 min (48 atoms, 6 k-points) and 1.7 h (40 atoms, 8 k-points) on 32 vCPUs (AMD EPYC).", "Together these used 95 vCPU-hours and 10 s of an H100.", "These runs were for 3 cuts of its faces together."]}}